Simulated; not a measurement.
{"formula": "BaLaMgTaO6", "space_group": "F-43m", "property": "effective masses", "method": {"name": "r²SCAN without spin–orbit coupling or phonons, as the bare bands' conductivity masses, averaged over each edge's carriers at 300 K", "program": "The DFT code and BoltzTraP2 26.3.1"}, "notes": ["The distance to the next band is the least at one k-point, among the states within 0.1 eV of the edge.", "Spin–orbit coupling on its heavy atoms can change the masses markedly.", "The remaining notes are on the crystal's structure and ground state.", "In a wide-gap oxide of Ti, V, Nb, Ta, Mo or W, the gap in r²SCAN is typically 0 to 15% below the measured edge of absorption, by our tests."], "caution": "Some of these results are doubtful; see the notes after them.", "values": {"electron_mass_mₑ": 11, "electron_density_of_states_mass_mₑ": 14, "effective_density_of_conduction_states_at_300_K_per_cm3": 1.3e+21, "conduction_bottom_at": "X", "distance_to_the_next_conduction_band_eV": 0.02, "hole_mass_mₑ": 2.1, "hole_density_of_states_mass_mₑ": 7.4, "effective_density_of_valence_states_at_300_K_per_cm3": 5e+20, "valence_top_at": "Γ", "distance_to_the_next_valence_band_eV": 0.0}, "structure": {"cell": {"a": 8.049}, "sites": [["Ba", "4a", 0, 0, 0], ["La", "4b", 0.5, 0.5, 0.5], ["Mg", "4c", 0.25, 0.25, 0.25], ["Ta", "4d", 0.75, 0.75, 0.75], ["O", "24g", 0.5044, 0.25, 0.25]], "relaxed_in": "r²SCAN", "starting_structure": "a calculated one from the Materials Project"}, "ground_state": {"method": "r²SCAN", "program": "dft", "energy_above_hull_meV_per_atom": 58, "magnetic_order": "none"}, "notes_on_the_results": {"notes": ["Three bands meet at the valence top, to within 5 meV.", "HSE06 puts the conduction bottom at Γ, so the electrons' masses may differ from these."], "on_the_method": {"known_error": "We have no test on bands as narrow as its electrons', whose masses depend strongly on the functional, and whose real carriers often hop as small polarons, while in our tests the holes' masses of nine semiconductors were 13% off HSE06's."}}, "run_times": {"this_property": ["r²SCAN single point with band energies, 3 runs (10 atoms, 4×4×4 k-mesh): from 12 s (bands at 22 k-points) to 38 s (bands at 165 k-points) on 4 vCPUs (AMD EPYC), summing to 75 s.", "r²SCAN single point with band energies, 2 runs (10 atoms, 4×4×4 k-mesh, bands at 320 k-points): 23 s each on 16 vCPUs (AMD EPYC).", "BoltzTraP2, band interpolation and Boltzmann transport (10 atoms, 13 bands, 284 irreducible k-points): 10 s on 4 vCPUs (Intel Xeon).", "Together these used 18 vCPU-minutes."]}}